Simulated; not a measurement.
{"formula": "Fr2KGdI6", "space_group": "Fm-3m", "property": "Mössbauer parameters", "of": {"nucleus": "155Gd"}, "method": {"name": "r²SCAN+rVV10", "program": "dft", "known_error": "In our tests its isomer shifts missed 17 measured ones by 0.02 mm/s on average, of a range of 0.7."}, "notes": ["The parameters are for atoms at rest. Velocities are for the γ ray of 86.5 keV.", "The isomer shift is against a source in SmPd₃, from the density at the nucleus by a straight line that is fitted to the measured shifts of 17 sites. Thirteen of those sites are in closely related silicides, and none is in an oxide.", "The values leave out spin–orbit coupling.", "The remaining notes are on the crystal's structure and ground state.", "Nearly all the compounds of Fr from which the hull is built are copies of like elements' compounds, so a missing competing phase is likelier than usual.", "The gap of a halide in r²SCAN+rVV10 is typically 25 to 35% too narrow, by our tests.", "With spin–orbit coupling a gap in r²SCAN+rVV10 is usually too narrow, so it needn't be nearer the real one than the gap without.", "r²SCAN+rVV10 can choose the wrong magnetic order, or give one to a crystal that really has none."], "caution": "The crystal's structure or ground state is in some doubt; see the notes after the results.", "structure": {"cell": {"a": 12.576}, "sites": [["Fr", "8c", 0.25, 0.25, 0.25], ["K", "4a", 0, 0, 0], ["Gd", "4b", 0.5, 0.5, 0.5], ["I", "24e", 0.26, 0, 0]], "relaxed_in": "r²SCAN+rVV10", "starting_structure": "a guess, made by putting other elements into another crystal's structure, with its cell estimated from like compounds, by learned potentials and a fit to DFT's volumes"}, "values": {"sites": {"Gd": {"isomer_shift_mm_per_s": 0.52, "quadrupole_coupling_mm_per_s": 0}}}, "ground_state": {"method": "r²SCAN+rVV10", "program": "dft", "energy_above_hull_meV_per_atom": 34, "magnetic_order": "ferromagnetic", "kind_of_order_is_decided_in_this_method": false}, "notes_on_the_results": {"notes": ["No hyperfine field is given, since in our tests at Eu and Gd its contact part was 3 to 8 times the whole measured field.", "The remaining notes are on the crystal's structure and ground state.", "The magnetic order is undecided, since the lowest states are too close to rank with confidence. The spins lie 8.9 Å or more apart and hardly couple, so they would be paramagnetic at all but the lowest temperatures."]}, "run_times": {"this_property": ["r²SCAN+rVV10 single point with electric field gradients (10 atoms, 108 k-points, spin-polarised): 3.0 min on 4 vCPUs (Intel Xeon)."]}}